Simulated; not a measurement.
{"formula": "ScMgRh2", "space_group": "P4/mmm", "property": "Bader charges", "method": {"name": "r²SCAN, with Bader's analysis of the density", "program": "our DFT code", "known_error": "In our tests on over 100 crystals, our DFT code's and VASP's mean charges of an element differed by 0.01 e in the median, and by about 0.3 e at most, in perchlorates, where our DFT code's match a calculation with all the electrons."}, "notes": ["A Bader charge is not an oxidation state: in a salt it's usually smaller, and in an alloy it also counts how the atoms share the space.", "Our own script averages the atoms' charges, and gives any maximum of the density on a bond between two like atoms of a non-metal or metalloid to those atoms.", "Electrons between the atoms, as in an electride, count as an atom's unless the density has a maximum there."], "structure": {"cell": {"a": 3.163, "c": 6.239}, "sites": [["Sc", "1a", 0, 0, 0], ["Mg", "1b", 0, 0, 0.5], ["Rh", "2h", 0.5, 0.5, 0.2521]], "relaxed_in": "r²SCAN", "starting_structure": "a calculated one from the Open Quantum Materials Database"}, "values": {"mean_charges_e": {"Sc": 1.56, "Mg": 1.58, "Rh": -1.57}, "mean_basin_volumes_Å3": {"Sc": 9.8, "Mg": 5.3, "Rh": 23.7}}, "ground_state": {"method": "r²SCAN", "program": "our DFT code", "energy_above_hull_meV_per_atom": 1, "magnetic_order": "none"}, "run_times": {"this_property": ["Our DFT code, r²SCAN single point with Bader charges (4 atoms, 3,388 k-points): 15 s on 4 vCPUs (AMD EPYC)."]}}